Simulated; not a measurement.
{"formula": "La2MnNi3Ge4", "space_group": "P-4m2", "property": "relaxed structure and formation energy", "method": {"name": "r²SCAN", "program": "dft", "known_error": "On magnetic metals in our tests, it missed measured formation enthalpies by 0.08 eV per atom and volumes by 2% on average. Its competing phases and elements may have used any of our builds. Put on one zero, their energies agreed within 0.13 meV per atom in nine of ten, but about one magnetic run in fifty ended in another state."}, "notes": ["A learned potential took the relaxation's first steps, and DFT finished it. No distortion of lower symmetry was looked for, except any that an order of spins or orbitals brings, so the crystal may be unstable against one.", "The hull is built from a list of measured and predicted phases of these elements, in the same method. Most of those were relaxed by a learned potential and then loosely by DFT, which in a few left the potential's cell as it was.", "In our tests the cohesive energies of 22 transition metals missed by 0.4 eV per atom on average, and a compound carries its elements' errors in proportion.", "The states at the Fermi level are averaged over about 0.1 eV.", "A label such as Ni1 counts that element's sites, in the structure's order.", "Our list of phases has no other structure of this formula, so none was compared.", "r²SCAN can give a metal moments that are too large, or that the real one lacks, and can choose the wrong order."], "structure": {"cell": {"a": 4.194, "c": 10.058}, "sites": [["La", "2g", 0, 0.5, 0.2574], ["Mn", "1a", 0, 0, 0], ["Ni", "1b", 0.5, 0.5, 0], ["Ni", "2g", 0, 0.5, 0.6169], ["Ge", "1c", 0.5, 0.5, 0.5], ["Ge", "1d", 0, 0, 0.5], ["Ge", "2g", 0, 0.5, 0.8615]], "relaxed_in": "r²SCAN", "before_relaxation": {"source": "a calculated one from the Alexandria database", "space_group": "P-4m2", "cell": {"a": 4.198, "c": 10.084}, "sites": [["La", "2g", 0, 0.5, 0.2557], ["Mn", "1a", 0, 0, 0], ["Ni", "1b", 0.5, 0.5, 0], ["Ni", "2g", 0, 0.5, 0.6217], ["Ge", "1c", 0.5, 0.5, 0.5], ["Ge", "1d", 0, 0, 0.5], ["Ge", "2g", 0, 0.5, 0.8657]]}}, "values": {"formation_energy_eV_per_atom": -0.685, "energy_above_hull_meV_per_atom": 21, "cohesive_energy_eV_per_atom": 4.74, "band_gap_eV": 0.0, "states_at_fermi_level_per_eV_per_atom": 0.51, "unenhanced_sommerfeld_coefficient_mJ_per_K2_per_mol_of_atoms": 1.19, "density_g_per_cm3": 7.5, "volume_Å3_per_atom": 17.69, "magnetic_order": "antiferromagnetic", "kind_of_order_is_decided_in_this_method": true, "net_moment_μB_per_formula_unit": 0.0, "dimensions_of_bonding": 3, "is_polar": false, "nearest_neighbours_Å": {"Ni–Ge": 2.4, "Mn–Ge": 2.52, "La–Ge": 3.2}, "neighbours": {"La": "8 Ge (4 at 3.20 and 4 at 3.22 Å), 6 Ni (4 at 3.22 and 2 at 3.33 Å) and 2 Mn at 3.33 Å", "Mn": "4 Ge at 2.52 Å, 4 Ni at 2.97 Å and 4 La at 3.33 Å", "Ni1": "4 Ge at 2.52 Å, 4 Mn at 2.97 Å and 4 La at 3.33 Å", "Ni2": "5 Ge (4 at 2.40 and 1 at 2.46 Å) and 4 La at 3.22 Å", "Ge1 and Ge2": "4 Ni at 2.40 Å, 4 Ge at 2.97 Å and 4 La at 3.22 Å", "Ge3": "3 Ni (1 at 2.46 and 2 at 2.52 Å), 2 Mn at 2.52 Å and 4 La at 3.20 Å"}, "shortest_distances_of_other_pairs_Å": {"Ni–Ni": 3.79}, "lowest_mixture_of_other_formulas": [{"formula": "LaNiGe2", "space_group": "Cmcm", "share_of_atoms": 0.8, "formation_energy_eV_per_atom": -0.809, "structure_is_from": "the Materials Project"}, {"formula": "MnNi", "space_group": "Pm-3m", "share_of_atoms": 0.2, "formation_energy_eV_per_atom": -0.292, "structure_is_from": "the Materials Project"}], "energy_above_that_mixture_meV_per_atom": 21}, "notes_on_the_results": {"notes": ["The formation energy is relative to double hcp La, antiferromagnetic δ-Mn (lower in r²SCAN than its usual form), ferromagnetic fcc Ni and diamond Ge."]}, "run_times": {"relaxation_and_ground_state": ["The learned potential PET-OMat, first guess at the structure, which DFT may not use (10 atoms): 10 s on 4 vCPUs (AMD EPYC).", "r²SCAN single point, 7 runs (10 atoms, spin-polarised): from 15 s (200 k-points, light settings) to 37 s (486 k-points) on 4 vCPUs (AMD EPYC), summing to 2.2 min.", "r²SCAN single point, 10 runs (spin-polarised): from 18 s (20 atoms, 100 k-points, light settings) to 63 s (20 atoms, 288 k-points) on 16 vCPUs (AMD EPYC), summing to 6.2 min.", "r²SCAN relaxation, 2 runs (spin-polarised, 5 steps): 21 s (10 atoms, 256 k-points) and 63 s (20 atoms, 135 k-points) on 16 vCPUs (AMD EPYC).", "r²SCAN single point with band energies (20 atoms, 288 k-points, bands at 77 k-points, spin-polarised): 88 s on 16 vCPUs (AMD EPYC).", "Together these used 2.6 vCPU-hours."]}}